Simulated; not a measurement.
{"formula": "P2Te2O9", "space_group": "Cc", "property": "orbital make-up of the electronic states", "method": {"name": "r²SCAN, with Löwdin's projections of the states", "program": "our DFT code", "known_error": "In our tests on 61 crystals, our DFT code and VASP agreed within 0.05 eV on a centre and 1 point on a share nine times in ten, but another choice of orbitals often changes a share by 10 to 60% of itself, and typically moves a centre by 0.1 eV, or by 0.3 for an early metal's d and 0.7 for a metal's p."}, "notes": ["Our DFT code projects the states on free atoms' orbitals, made orthogonal by Löwdin's method, and our own script averages over energy, so counts and shares are approximate.", "A shell's centre is the mean energy of the middle 80% of its filled states, over all its element's atoms, and its marks are the means around their 10% and 90% points. Its count includes its share of the bonds, so a formally empty shell has one too.", "What a shell has below the lowest energy that is counted, as in the 2s bands of N, O and F, is left out, so its count can be short.", "Energies are from the valence-band top, and states are counted down to −12 eV, or −17 for Te 5s. A shell may have gaps between its marks, so its centre is a mean and needn't be a level. Weight in a distant band can pull a mark far out, and the centre too.", "The shares of the highest filled and the lowest empty state are means over any states that are degenerate with them. Those within 0.3 eV can differ, since a flatter band nearby can outweigh that state.", "The rest of the states lies in shells that aren't named, such as most elements' outer s, or in no orbital, as between the atoms.", "These states are calculated without spin–orbit coupling, which would split Te 5p.", "The remaining notes are on the crystal's structure and ground state.", "The gap in r²SCAN is typically 20 to 30% too narrow, by our tests.", "With spin–orbit coupling a gap in r²SCAN is usually too narrow, so it needn't be nearer the real one than the gap without."], "structure": {"cell": {"a": 5.373, "b": 13.675, "c": 9.606, "beta": 103.4}, "sites": [["P", "4a", 0, 0.0971, 0], ["P", "4a", 0.0588, 0.1832, 0.5913], ["Te", "4a", 0.0252, 0.4697, 0.0574], ["Te", "4a", 0.256, 0.2104, 0.2947], ["O", "4a", 0.0051, 0.2039, 0.9519], ["O", "4a", 0.0103, 0.1909, 0.4268], ["O", "4a", 0.0411, 0.2831, 0.6618], ["O", "4a", 0.0736, 0.0934, 0.1651], ["O", "4a", 0.1932, 0.0352, 0.9415], ["O", "4a", 0.2297, 0.4455, 0.4416], ["O", "4a", 0.3296, 0.1407, 0.6469], ["O", "4a", 0.3566, 0.3842, 0.1314], ["O", "4a", 0.4754, 0.1082, 0.3872]], "relaxed_in": "r²SCAN", "starting_structure": "a measured one from the Crystallography Open Database"}, "values": {"filled_shells": {"P 3p": {"electrons_per_atom": 1.0, "centre_eV": -5.44, "lower_mark_eV": -7.4, "upper_mark_eV": -2.7}, "Te 5s": {"electrons_per_atom": 1.6, "centre_eV": -8.22, "lower_mark_eV": -12.2, "upper_mark_eV": -0.4}, "Te 5p": {"electrons_per_atom": 1.8, "centre_eV": -5.36, "lower_mark_eV": -8.4, "upper_mark_eV": -1.0}, "O 2p": {"electrons_per_atom": 4.9, "centre_eV": -3.17, "lower_mark_eV": -7.1, "upper_mark_eV": -0.9}}, "shares_within_0.3_eV_of_the_valence_band_top_percent": {"O 2p": 72, "Te 5s": 15, "Te 5p": 9, "P 3p": 1, "the rest": 3}, "shares_within_0.3_eV_of_the_conduction_band_bottom_percent": {"Te 5p": 58, "O 2p": 14, "Te 5s": 4, "P 3p": 3, "the rest": 20}, "shares_of_the_highest_filled_state_percent": {"O 2p": 73, "Te 5s": 13, "Te 5p": 11, "the rest": 2}, "shares_of_the_lowest_empty_state_percent": {"Te 5p": 59, "O 2p": 13, "P 3p": 4, "Te 5s": 4, "the rest": 20}}, "ground_state": {"method": "r²SCAN", "program": "our DFT code", "energy_above_hull_meV_per_atom": 0, "magnetic_order": "none"}, "run_times": {"this_property": ["Our DFT code, r²SCAN single point with density of states (26 atoms, 75 k-points, 864-point k-mesh for the density of states): 2.7 min on 16 vCPUs (Intel Xeon)."]}}